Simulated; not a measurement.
{"formula": "MgZrNiPt", "space_group": "F-43m", "property": "magnetic ground state among collinear orders", "method": {"name": "r²SCAN", "program": "dft", "known_error": "On metals of V to Ni other than oxides and halides in our tests, it told rightly whether a magnet has a net moment or is an antiferromagnet in 82 of 96, made strong magnets' net moments 14% too large on average, and gave moments to 13 of 22 that have no magnetic order. Its competing phases and elements may have used any of our builds. Put on one zero, their energies agreed within 0.13 meV per atom in nine of ten, but about one magnetic run in fifty ended in another state."}, "notes": ["The moments are spins alone, and a site's is that within a sphere whose radius is about 0.4 of its atom's shortest bond.", "The values with spin–orbit coupling rest on a further run, with no atom moved and the spins started along c. All the others leave it out.", "Plain r²SCAN's moments in the antiferromagnetic metals that we tested were about right where the measured ones are large, but 1 to 2 μB too high where those are about 2 μB or less. Plain r²SCAN also gives moments, small or large, to many metals that have no magnetic order."], "caution": "Some of these results are doubtful; see the notes after them.", "values": {"magnetic_order": "antiferromagnetic", "kind_of_order_is_decided_in_this_method": true, "net_moment_μB_per_formula_unit": 0.0, "site_moments_μB": {"Ni": [0.52, -0.52]}, "with_spin_orbit": {"sizes_of_spin_moments_μB": {"Ni": 0.51}}, "without_it_on_the_same_k_points": {"sizes_of_spin_moments_μB": {"Ni": 0.48}}, "list_of_orders": [{"order": "the ground state's order (spins opposed in half of the Ni–Ni pairs at 4.51 Å)", "energy_meV_per_magnetic_atom": -9.6}, {"order": "no moments", "energy_meV_per_magnetic_atom": 0}]}, "structure": {"cell": {"a": 6.38}, "sites": [["Mg", "4a", 0, 0, 0], ["Zr", "4b", 0.5, 0.5, 0.5], ["Ni", "4c", 0.25, 0.25, 0.25], ["Pt", "4d", 0.75, 0.75, 0.75]], "relaxed_in": "r²SCAN", "starting_structure": "a calculated one from the Alexandria database"}, "ground_state": {"method": "r²SCAN", "program": "dft", "energy_above_hull_meV_per_atom": 62}, "notes_on_the_results": {"notes": ["By their coarse meshes of k-points, the list's energies can be several meV off.", "Spins are opposed in half of the Ni–Ni pairs at 4.51 Å and in all at 6.38 Å. The spins form alternating (111) layers, 3.7 Å apart. Only some starts reach its moments, and DFT often gives such a metal moments that the real one lacks, so this one's may not be real.", "This is the lowest state found from six collinear starts. The list's distances and energies, per Ni, are from rougher runs with fewer k-points, on the structure relaxed from parallel spins. With the full k-points, and relaxed only where that promised a gain, this state lies 12.8 meV per Ni below the state without moments. Relaxing this order promised next to no gain, so its structure is the one to which the parallel start relaxed."]}}